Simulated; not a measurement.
{"formula": "Cu8Ga2Si", "space_group": "C2/m", "property": "orbital make-up of the electronic states", "method": {"name": "r²SCAN, with Löwdin's projections of the states", "program": "our DFT code", "known_error": "In our tests on 61 crystals, our DFT code and VASP agreed within 0.05 eV on a centre and 1 point on a share nine times in ten, but another choice of orbitals often changes a share by 10 to 60% of itself, and typically moves a centre by 0.1 eV, or by 0.3 for an early metal's d and 0.7 for a metal's p."}, "notes": ["Our DFT code projects the states on free atoms' orbitals, made orthogonal by Löwdin's method, and our own script averages over energy, so counts and shares are approximate.", "A shell's centre is the mean energy of the middle 80% of its filled states, over all its element's atoms, and its marks are the means around their 10% and 90% points. Its count includes its share of the bonds, so a formally empty shell has one too.", "Energies are from the Fermi level, and states are counted down to −12 eV, or −17 for Ga 4s, Ga 4p and Si 3p. A shell may have gaps between its marks, so its centre is a mean and needn't be a level. Weight in a distant band can pull a mark far out, and the centre too.", "Densities of states are of both spins, and are converged to about 5%, except beside narrow peaks and in dips. Those at the Fermi level are averaged over about 0.1 eV, so beside a steep edge they take in its tail.", "The rest of the states lies in shells that aren't named, such as most elements' outer s, or in no orbital, as between the atoms. Most metals' empty p shells aren't projected on, so their neighbours' counts and shares take in part of that weight."], "values": {"filled_shells": {"Cu 3d": {"electrons_per_atom": 9.7, "centre_eV": -3.58, "lower_mark_eV": -5.0, "upper_mark_eV": -2.4}, "Ga 4s": {"electrons_per_atom": 1.3, "centre_eV": -7.34, "lower_mark_eV": -10.6, "upper_mark_eV": -1.6}, "Ga 4p": {"electrons_per_atom": 2.8, "centre_eV": -4.33, "lower_mark_eV": -8.6, "upper_mark_eV": -0.8}, "Si 3p": {"electrons_per_atom": 3.4, "centre_eV": -4.5, "lower_mark_eV": -7.4, "upper_mark_eV": -0.7}}, "states_at_the_fermi_level_per_eV_per_atom": 0.25, "mean_states_per_eV_per_atom_in_ranges_from_the_fermi_level": {"−1.5 to 0 eV": 0.31, "−0.3 to 0 eV": 0.26, "0 to 0.3 eV": 0.25, "0 to 1.5 eV": 0.24}, "shares_at_the_fermi_level_percent": {"Cu 3d": 27, "Ga 4p": 26, "Si 3p": 17, "Ga 4s": 5, "the rest": 26}, "states_at_the_fermi_level_per_eV_per_atom_of_its_element": {"Cu 3d": 0.092, "Ga 4s": 0.063, "Ga 4p": 0.36, "Si 3p": 0.46}}, "structure": {"cell": {"a": 13.006, "b": 3.686, "c": 5.766, "beta": 106.36}, "sites": [["Cu", "4i", 0.0892, 0, 0.4429], ["Cu", "4i", 0.1769, 0, 0.9129], ["Cu", "4i", 0.3624, 0, 0.8173], ["Cu", "4i", 0.4582, 0, 0.2686], ["Ga", "4i", 0.2806, 0, 0.3536], ["Si", "2a", 0, 0, 0]], "relaxed_in": "r²SCAN", "starting_structure": "a calculated one from the Alexandria database"}, "ground_state": {"method": "r²SCAN", "program": "our DFT code", "energy_above_hull_meV_per_atom": 33, "magnetic_order": "none"}, "notes_on_the_results": {"notes": ["Within 1.5 eV of the Fermi level the density of states, per eV and atom and averaged over about 0.1 eV, is highest (0.40) at the lower end of that range. Within 1.5 eV of the Fermi level it is lowest (0.20) at +0.65 eV."]}, "run_times": {"this_property": ["Our DFT code, r²SCAN single point with density of states (11 atoms, 700 k-points, 4,332-point k-mesh for the density of states): 71 s on 16 vCPUs (AMD EPYC)."]}}